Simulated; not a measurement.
{"formula": "Gd4NCl5", "space_group": "C2/m", "property": "refractive index and optical absorption", "method": {"name": "r²SCAN by independent particles, moved to HSE06's gap, without excitons, local fields, phonons or spin–orbit coupling", "program": "dft", "known_error": "We have no test on magnets, and in our tests on 54 other crystals with direct gaps over 1.2 eV, it missed the refractive index measured below the gap by 3% on average."}, "notes": ["In a magnet one shift for all transitions is crude, and those within an ion's own shell, which colour many such crystals, are missing. Its magnetic order, with its orbitals, has less symmetry than the given structure, and so adds to any difference between polarisations. Domains, or warmth, would average that part out. r²SCAN misplaces the f levels of Gd, so the transitions from or to them are unreliable.", "The remaining notes are on the crystal's structure and ground state.", "r²SCAN can choose the wrong magnetic order, or give one to a crystal that really has none."], "caution": "Some of these results are doubtful; see the notes after them.", "structure": {"cell": {"a": 16.868, "b": 3.704, "c": 7.747, "beta": 104.38}, "sites": [["Gd", "4i", 0.1445, 0, 0.0822], ["Gd", "4i", 0.4986, 0, 0.2094], ["N", "2a", 0, 0, 0], ["Cl", "2c", 0, 0, 0.5], ["Cl", "4i", 0.3278, 0, 0.169], ["Cl", "4i", 0.3353, 0, 0.6484]], "relaxed_in": "r²SCAN", "starting_structure": "a calculated one from the Open Quantum Materials Database"}, "values": {"refractive_index_at_long_wavelengths": 4.32, "electronic_permittivity": 18.6, "refractive_index_at_589_nm": 2.56, "refractive_index_at_589_nm_by_polarisation": {"at 11° from b": 2.49, "at 11° from a": 2.79, "perpendicular to the ab plane": 2.69}, "birefringence_at_long_wavelengths": 3.281, "birefringence_at_589_nm": 0.296, "abbe_number": null, "onset_of_direct_absorption_at_1_per_μm_eV": 0.48, "onset_above_band_gap_eV": 0.26, "onset_of_direct_absorption_at_10_per_μm_eV": 0.52, "direct_absorption_at_589_nm_per_μm": 44, "efficiency_of_an_ideal_solar_cell_0.5_μm_thick_by_direct_absorption_percent": 1.9}, "ground_state": {"method": "r²SCAN", "program": "dft", "energy_above_hull_meV_per_atom": 32, "magnetic_order": "antiferromagnetic"}, "notes_on_the_results": {"notes": ["Every transition is moved up by 0.16 eV, which makes the least direct gap 0.48 eV, as in HSE06. The band gap in HSE06 is 0.22 eV, and without phonons nothing is absorbed between the two.", "The transition across r²SCAN's least direct gap is weak: its Kane energy 2|p|²/m is 1.00 eV, as a mean over polarisations. The first transition at that point whose mean Kane energy is 1 eV or more lies 2.31 eV higher. But absorption is strong just above that gap, so the transition across the least direct gap doesn't describe the edge.", "Some polarisation reaches 1 per μm at 0.48 eV, and at 1.06 eV all of them do, a spread of 0.58 eV. The first polarisation lies at 6° from b and the last nearly perpendicular to the ab plane, 85° apart.", "Up to 7 eV, the mean ε₂, smoothed by 0.1 eV, has peaks of 22 at 0.6 eV, 11 at 1.5 eV, 5.2 at 2.9 eV and 1.7 at 5.2 eV.", "Light of 589 nm lies above the direct gap, so the index there is the real part of a complex one, which we haven't tested and which can change fast with the wavelength. The mean index doesn't rise from 656 nm to 486, where it is 2.37 and 1.60, so it has no Abbe number.", "Sunlight (AM1.5G) offers 69.0 mA/cm² above the band gap of 0.22 eV, of which a film 500 nm thick on a mirror, with no reflection at its front, absorbs 66.8 by direct transitions. With only the radiative loss of a perfect absorber with that gap, a film's efficiency would be 1.9%.", "Where absorption is strong near so narrow a direct gap, a small error in that gap changes the index greatly, even at long wavelengths. So the index, the permittivity and any birefringence may be far off.", "The onsets share the error of HSE06's gap. In our tests on 27 semiconductors to which it gave under 1 eV, HSE06 missed the measured gap by 0.2 eV on average.", "The remaining notes are on the crystal's structure and ground state.", "In its magnetic order, a distortion strains the crystal by up to 0.4% and shifts atoms by up to 0.04 Å, which is averaged out in the structure that is given.", "In r²SCAN, a gap as narrow as this crystal's is often half the real one, or less."]}, "run_times": {"this_property": ["HSE06 single point with band energies, 3 runs (20 atoms, 18 k-points, bands at 7 k-points, spin-polarised): 95 s to 5.0 min each on 16 vCPUs, summing to 9.4 min.", "PBEsol+U single point, 2 runs (20 atoms, 8 k-points, spin-polarised): 32 to 37 s each on 4 vCPUs (Intel Xeon).", "PBEsol+U search for the lowest filling of the orbitals (20 atoms, 8 k-points, spin-polarised, light settings): 3.9 min on 4 vCPUs (Intel Xeon).", "r²SCAN single point with independent-particle optics (20 atoms, 96 k-points, 48-point k-mesh for the optics, 295 bands, k·p interpolation between the k-points, spin-polarised): 3.0 min on 16 vCPUs (AMD EPYC).", "r²SCAN single point with independent-particle optics (20 atoms, 96 k-points, 1 k-point for the optics, 121 empty bands, spin-polarised): 2.9 min on 16 vCPUs (AMD EPYC).", "Together these used 4.4 vCPU-hours."]}}